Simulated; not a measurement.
{"formula": "Y", "space_group": "P6_3/mmc", "property": "relaxed structure and ground state", "method": {"name": "vdW-DF3-opt2", "program": "VASP 6.6.1", "in_general": "The crystal is relaxed with density functional theory in VASP, a plane-wave PAW code, using vdW-DF3-opt2, a nonlocal van der Waals functional, with spin. DFT starts from a learned potential's guess (PET-MAD or PET-OMat) where that lies near the starting structure, and from the starting structure too where the guess goes far. A few collinear magnetic orders are tried wherever a moment survives, and the relaxation keeps the starting symmetry unless such an order lowers it. All this is at 0 K, for perfectly ordered crystals, without zero-point energy, spin–orbit coupling or a Hubbard U. VASP gives the energies, forces and stresses, and our own optimiser moves the atoms and the cell, with the stress corrected for the finite cutoff."}, "structure": {"cell": {"a": 3.612, "c": 5.605}, "sites": [["Y", "2c", "1/3", "2/3", 0.25]], "relaxed_in": "vdW-DF3-opt2", "starting_structure": "a measured one from the Crystallography Open Database", "before_relaxation": {"space_group": "P6_3/mmc", "cell": {"a": 3.651, "c": 5.747}, "sites": [["Y", "2c", "1/3", "2/3", 0.25]]}}, "values": {"volume_Å3_per_atom": 31.66, "density_g_per_cm3": 4.66, "formation_energy_eV_per_atom": 0.0, "band_gap_eV": 0.0, "magnetic_order": "none"}, "measured": ["Measured at an unlisted temperature: a = 3.647 Å and c = 5.731 Å (Spedding et al., Acta Crystallographica, 1956; COD 9010984). The relaxed volume is 4.1% smaller.", "The calculation began from the structure of COD 1539818 (Journal of Nuclear Materials 2, 209, 1960)."], "notes_on_the_results": {"notes": ["Relaxed Y: space group P6_3/mmc, 2 atoms in the primitive cell, 31.66 Å³ per atom, 4.66 g/cm³", "Neighbours: Y has 12 Y (6 at 3.49 and 6 at 3.61 Å) [anticuboctahedron].", "Formation energy: 0.000 eV per atom, from hcp Y (space group P6_3/mmc).", "Magnetism: no moments. No lower state came from starting with parallel or opposed spins.", "Band gap (vdW-DF3-opt2): none, so it is a metal. The density of states at the Fermi level, averaged over about 0.1 eV, is 1.92 per eV per atom."]}, "run_times": {"this_calculation": ["VASP, vdW-DF3-opt2 single point, 7 runs (light settings): from 19 s (2 atoms, 756 k-points) to 2.5 min (4 atoms, 378 k-points, spin-polarised) on 16 vCPUs (AMD EPYC), summing to 7.1 min.", "The learned potential PET-OMat, finite-difference Hessian to precondition DFT's relaxation, 2 runs (2 atoms): 8 to 9 s each on 4 vCPUs (AMD EPYC).", "VASP, vdW-DF3-opt2 relaxation, 2 runs (2 atoms, 4 steps): 75 s (847 k-points) and 3.3 min (2,250 k-points) on 16 vCPUs (AMD EPYC).", "VASP, vdW-DF3-opt2 single point with band energies (2 atoms, 847 k-points, bands at 174 k-points): 37 s on 16 vCPUs (Intel Xeon).", "Together these used 3.3 vCPU-hours."]}}